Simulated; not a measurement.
{"material": "amorphous SiO₂/largely crystalline HfO₂ with an oxide layer of 50% Nb and 50% Tm", "family": "dipole layers between amorphous silica and largely crystalline hafnia", "design": {"dopant": "Tm", "codopant": "Nb", "share": 50}, "added_cations_1e14_per_cm2": {"Nb": 3.63, "Tm": 3.63}, "method": "Learned potentials made this structure. NEP89 quenched the two films, and PET-MAD relaxed them, and then, with every mass set to 25 u, melted the middle of the stack at 5000 K, held it at 3200 K for 4.5 ps, cooled it to 1400 K in 9 ps and then to 100 K, and relaxed it. r²SCAN in our DFT code at 500 eV (PAW, Γ point, dipole correction) then relaxed it for up to 12 steps, towards 0.12 eV/Å. Atoms tagged 0 stayed where the potentials put them, and those tagged 2 moved as one body. The undoped stacks' and crystalline oxides' values were calculated beforehand in our DFT code, with the same PAW files. A threshold shift is the vacuum step of a blank, which is the same stack with a layer of HfO₂, less this stack's. The learned potential is poor for open 4f shells, so it melted Lu in place of Tm, and only the DFT relaxation tells the two apart. There Tm is trivalent, with its 4f electrons held in the core, so their levels are left out of the gap.", "check_against_measurements": "This method missed its check: for six elements, differences between mean shifts were 0.32 V off, where 0.25 was allowed and predicting no change gives 0.44. That supports a large change's direction, and not its size. The other quantities are unchecked. No measured shift was compared for Nb. No measured shift was compared for Tm.", "limits": "There is no silicon channel, gate metal or fixed charge, and the layer was put at the interface by hand. The potentials have no explicit long-range electrostatics. PET-MAD's energies favour large dipoles more than r²SCAN's do, so it probably exaggerates differences between layers. The slab's free faces can set its gap. The melt's height is fixed by an assumed volume for each oxide, which the added thickness mostly repeats.", "note": "This is one small glass. Its step scatters from glass to glass by 0.6 to 1.2 V, depending on the layer, so only the mean of many is a prediction. A state's shares are as our DFT code divides it among the atoms, and another division would give other shares.", "caution": "Some of these results are doubtful; see the notes after them.", "zero_of_the_shifts": "The blank only adds HfO₂ to HfO₂, which should shift nothing, yet its vacuum step lies 0.26 ± 0.05 V from that of the stack with no layer, for an unknown cause. So the zero of these shifts is unsure by about that much, and those from the blank were mostly more negative than the measured ones. This layer's mean shift is negative from the blank and positive from the stack with no layer, so the calculation doesn't show which way it moves a threshold.", "threshold_shift_of_all_cells_V": {"mean": -0.153, "standard_error": 0.073, "cells": 128, "mean_from_the_stack_with_no_layer": 0.112}, "r2SCAN": {"vacuum_step_hafnia_less_silica_eV": -1.363, "slab_gap_eV": 3.341, "highest_filled_state_shares": {"Si": 0.01, "O": 0.96, "Hf": 0.01, "Nb": 0.01, "Tm": 0.01}, "lowest_empty_state_shares": {"Si": 0.0, "O": 0.33, "Hf": 0.05, "Nb": 0.61, "Tm": 0.01}, "threshold_shift_V": -0.238, "largest_force_left_eV_per_angstrom": 0.118, "dopants": {"Nb": {"effective_coordination_number": 4.96, "oxygen_bond_angstrom": 1.934, "share_of_its_oxygens_on_Si": 0.1, "share_of_its_oxygens_on_Hf": 0.75}, "Tm": {"effective_coordination_number": 4.48, "oxygen_bond_angstrom": 2.171, "share_of_its_oxygens_on_Si": 0.47, "share_of_its_oxygens_on_Hf": 0.42}}, "Si_O_Si_bridges": 43, "oxygens_on_one_Si": 10, "O_O_bonds": 0}, "structure_from_the_learned_potentials": {"cell_angstrom": [10.5, 10.5, 29.0], "elements": "Si Si Si Si O Si O O O O O O O O Si O Si O O O O Si Si O Si O Si Si O Si O Si O O Si O O Si Si O Si O O O Si O Si O O O O O O O O Si O O O Si O O O O O O Si O O O Si O O O O Hf Hf Hf O O Hf O Hf O Hf O O Hf O O Hf Hf O O Hf Hf O O Hf Hf O O O O Hf O O Hf O Hf O O Hf O O O O O O O Hf O O O O Hf Hf O O O O O Hf Hf O O O O O O O O Hf Hf Nb O O O O O O O O Tm Nb Tm O Nb O O Tm O O O O O Nb Tm", "tags": "101101010100101010011001100100000010100100011100110111110010110101011110122222222111122111122121111111221112212121212212111211212211122212122222111111111111111111111111", "positions_angstrom": [[4.557, 9.939, 14.639], [0.029, 0.477, 6.008], [5.701, 0.926, 10.062], [1.987, 2.174, 9.8], [0.359, 4.674, 5.369], [9.581, 2.784, 10.725], [9.82, 3.483, 7.391], [9.289, 1.341, 11.438], [0.684, 6.24, 7.578], [5.411, 0.781, 14.515], [0.181, 1.954, 5.356], [3.672, 9.9, 7.66], [10.442, 7.663, 9.668], [10.15, 7.222, 5.38], [4.496, 3.738, 9.319], [7.643, 7.976, 5.458], [10.315, 6.219, 8.938], [6.54, 6.491, 7.256], [8.519, 3.264, 5.088], [4.558, 10.179, 10.356], [0.487, 9.036, 11.863], [5.299, 6.483, 8.268], [2.772, 0.63, 7.059], [2.984, 4.465, 14.217], [8.311, 0.08, 11.109], [7.267, 3.893, 7.31], [9.726, 9.904, 8.529], [2.531, 5.831, 13.457], [4.418, 3.445, 7.759], [9.18, 8.419, 5.884], [9.658, 9.838, 5.209], [4.358, 3.107, 6.189], [4.987, 6.878, 5.177], [2.139, 1.494, 8.287], [10.422, 5.385, 11.696], [1.559, 10.446, 6.216], [3.301, 9.782, 13.55], [0.732, 6.16, 5.948], [6.57, 6.749, 5.668], [5.204, 8.002, 8.942], [3.713, 6.039, 5.84], [9.44, 8.628, 7.503], [3.912, 6.239, 7.444], [5.347, 2.499, 10.015], [4.785, 9.579, 8.786], [2.56, 1.799, 14.521], [8.556, 4.02, 8.265], [9.779, 0.637, 7.453], [0.831, 2.469, 16.493], [9.525, 6.719, 12.008], [2.232, 6.563, 5.447], [0.445, 2.657, 9.892], [5.221, 5.248, 9.397], [8.434, 9.264, 12.032], [8.416, 3.153, 9.628], [9.644, 8.275, 12.549], [7.074, 5.351, 5.017], [8.817, 5.601, 8.588], [9.623, 3.962, 11.856], [9.993, 3.36, 5.78], [0.415, 5.319, 10.14], [2.234, 1.273, 11.108], [3.708, 4.437, 5.492], [0.659, 9.936, 9.311], [3.584, 1.677, 6.1], [2.988, 3.512, 9.87], [7.146, 3.866, 5.686], [3.649, 6.507, 12.556], [2.562, 8.366, 10.512], [8.54, 10.095, 9.58], [1.033, 8.704, 10.316], [5.812, 2.971, 5.455], [0.692, 0.252, 20.254], [0.696, 6.619, 23.93], [7.699, 6.619, 23.923], [4.199, 10.5, 22.452], [5.948, 2.665, 23.553], [7.698, 0.002, 22.454], [5.948, 4.135, 22.16], [9.451, 6.664, 21.967], [9.448, 2.664, 23.559], [5.869, 8.283, 18.225], [0.696, 9.436, 18.356], [7.567, 0.289, 20.322], [7.67, 9.509, 18.654], [5.95, 6.663, 21.967], [9.449, 4.135, 22.169], [0.66, 4.214, 18.52], [2.414, 0.268, 18.345], [2.592, 8.259, 18.143], [9.455, 6.923, 19.821], [7.699, 5.25, 22.45], [7.694, 3.812, 23.98], [7.718, 5.498, 20.34], [0.699, 5.252, 22.455], [4.299, 4.18, 18.52], [4.22, 5.497, 20.31], [5.998, 5.464, 18.384], [5.879, 7.844, 16.107], [2.387, 1.624, 19.857], [0.108, 9.996, 16.416], [4.24, 0.283, 20.264], [2.445, 1.416, 21.97], [2.447, 9.388, 22.169], [9.475, 1.662, 19.881], [7.481, 6.828, 15.96], [0.667, 7.564, 16.918], [0.696, 0.002, 22.456], [5.95, 1.412, 21.97], [5.89, 6.892, 19.855], [2.445, 6.666, 21.972], [9.294, 8.354, 18.297], [4.198, 5.251, 22.451], [4.174, 6.799, 16.386], [4.2, 6.617, 23.926], [1.197, 5.404, 12.645], [9.447, 9.387, 22.164], [4.199, 3.81, 23.978], [5.93, 0.406, 18.373], [5.949, 9.384, 22.163], [4.135, 9.554, 18.538], [0.721, 5.487, 20.209], [4.395, 2.75, 20.027], [0.698, 1.37, 23.93], [2.072, 6.862, 14.645], [7.737, 4.295, 18.737], [2.448, 2.664, 23.556], [7.633, 8.007, 20.081], [7.697, 9.061, 23.98], [0.695, 9.062, 23.981], [0.721, 8.03, 19.916], [4.193, 8.094, 20.075], [2.49, 6.941, 19.88], [2.447, 7.914, 23.557], [4.199, 9.059, 23.98], [0.698, 3.812, 23.983], [7.408, 9.539, 16.536], [7.698, 1.369, 23.929], [5.394, 8.576, 14.209], [4.198, 1.368, 23.925], [2.448, 4.137, 22.167], [9.448, 1.415, 21.973], [5.949, 7.913, 23.553], [9.447, 7.913, 23.553], [2.251, 6.664, 16.53], [9.755, 8.337, 14.103], [9.385, 3.112, 18.373], [8.318, 1.789, 15.917], [6.806, 0.67, 11.191], [7.622, 2.783, 20.195], [9.336, 0.343, 18.417], [2.467, 3.174, 18.528], [4.11, 3.37, 16.568], [9.197, 8.046, 16.04], [6.005, 1.697, 19.848], [1.675, 0.59, 12.979], [6.165, 2.913, 18.207], [2.532, 3.258, 15.604], [9.378, 5.572, 18.324], [1.432, 4.867, 16.448], [6.417, 1.068, 16.291], [10.427, 1.071, 14.073], [4.446, 9.724, 16.312], [0.664, 2.78, 20.076], [5.965, 0.231, 8.579], [2.666, 5.664, 18.338], [10.076, 1.217, 15.839], [4.042, 8.42, 12.027]]}, "structure_after_r2SCAN": {"cell_angstrom": [10.5, 10.5, 29.0], "elements": "Si Si Si Si O Si O O O O O O O O Si O Si O O O O Si Si O Si O Si Si O Si O Si O O Si O O Si Si O Si O O O Si O Si O O O O O O O O Si O O O Si O O O O O O Si O O O Si O O O O Hf Hf Hf O O Hf O Hf O Hf O O Hf O O Hf Hf O O Hf Hf O O Hf Hf O O O O Hf O O Hf O Hf O O Hf O O O O O O O Hf O O O O Hf Hf O O O O O Hf Hf O O O O O O O O Hf Hf Nb O O O O O O O O Tm Nb Tm O Nb O O Tm O O O O O Nb Tm", "tags": "101101010100101010011001100100000010100100011100110111110010110101011110122222222111122111122121111111221112212121212212111211212211122212122222111111111111111111111111", "positions_angstrom": [[4.527, 9.796, 14.499], [0.029, 0.477, 6.008], [5.685, 0.924, 10.068], [1.988, 2.178, 9.789], [0.359, 4.674, 5.369], [9.565, 2.745, 10.698], [9.82, 3.483, 7.391], [9.294, 1.293, 11.398], [0.684, 6.24, 7.578], [5.343, 0.658, 14.378], [0.181, 1.954, 5.356], [3.672, 9.9, 7.66], [10.441, 7.639, 9.653], [10.15, 7.222, 5.38], [4.489, 3.738, 9.32], [7.643, 7.976, 5.458], [10.315, 6.2, 8.927], [6.54, 6.491, 7.256], [8.519, 3.264, 5.088], [4.548, 10.173, 10.35], [0.493, 9.003, 11.796], [5.299, 6.483, 8.268], [2.772, 0.63, 7.059], [3.021, 4.306, 14.111], [8.298, 0.046, 11.087], [7.267, 3.893, 7.31], [9.726, 9.904, 8.529], [2.549, 5.666, 13.345], [4.418, 3.445, 7.759], [9.18, 8.419, 5.884], [9.658, 9.838, 5.209], [4.358, 3.107, 6.189], [4.987, 6.878, 5.177], [2.139, 1.494, 8.287], [10.41, 5.316, 11.653], [1.559, 10.446, 6.216], [3.254, 9.627, 13.447], [0.732, 6.16, 5.948], [6.57, 6.749, 5.668], [5.206, 8.009, 8.94], [3.713, 6.039, 5.84], [9.44, 8.628, 7.503], [3.912, 6.239, 7.444], [5.33, 2.494, 10.02], [4.784, 9.588, 8.784], [2.474, 1.62, 14.429], [8.556, 4.02, 8.265], [9.779, 0.637, 7.453], [0.764, 2.334, 16.417], [9.541, 6.669, 11.964], [2.232, 6.563, 5.447], [0.441, 2.641, 9.888], [5.224, 5.249, 9.394], [8.428, 9.21, 11.981], [8.404, 3.123, 9.604], [9.657, 8.231, 12.472], [7.074, 5.351, 5.017], [8.817, 5.601, 8.588], [9.57, 3.924, 11.824], [9.993, 3.36, 5.78], [0.411, 5.274, 10.102], [2.249, 1.245, 11.066], [3.708, 4.437, 5.492], [0.665, 9.92, 9.289], [3.584, 1.677, 6.1], [2.975, 3.521, 9.861], [7.146, 3.866, 5.686], [3.655, 6.33, 12.415], [2.577, 8.314, 10.448], [8.522, 10.069, 9.557], [1.054, 8.669, 10.259], [5.812, 2.971, 5.455], [0.676, -0.055, 20.062], [0.685, 6.298, 23.736], [7.688, 6.297, 23.729], [4.188, 10.178, 22.259], [5.937, 2.343, 23.359], [7.687, -0.32, 22.26], [5.937, 3.814, 21.966], [9.44, 6.342, 21.774], [9.436, 2.343, 23.366], [5.861, 7.991, 18.033], [0.714, 9.152, 18.18], [7.549, -0.021, 20.145], [7.657, 9.21, 18.479], [5.938, 6.341, 21.773], [9.438, 3.814, 21.975], [0.599, 3.859, 18.242], [2.425, -0.01, 18.173], [2.603, 7.983, 17.968], [9.466, 6.602, 19.617], [7.688, 4.928, 22.256], [7.683, 3.491, 23.786], [7.728, 5.178, 20.146], [0.688, 4.93, 22.262], [4.298, 3.89, 18.351], [4.216, 5.18, 20.136], [5.994, 5.167, 18.196], [5.919, 7.673, 15.885], [2.382, 1.343, 19.666], [0.128, 9.799, 16.293], [4.233, -0.023, 20.09], [2.434, 1.094, 21.776], [2.436, 9.066, 21.975], [9.45, 1.355, 19.702], [7.476, 6.62, 15.673], [0.682, 7.339, 16.76], [0.685, -0.319, 22.262], [5.939, 1.091, 21.776], [5.884, 6.592, 19.662], [2.434, 6.345, 21.778], [9.294, 8.07, 18.136], [4.187, 4.929, 22.258], [4.197, 6.644, 16.156], [4.189, 6.295, 23.732], [1.197, 5.236, 12.575], [9.436, 9.065, 21.97], [4.188, 3.488, 23.784], [5.912, 0.102, 18.22], [5.938, 9.063, 21.969], [4.144, 9.261, 18.378], [0.728, 5.171, 19.971], [4.39, 2.444, 19.853], [0.687, 1.048, 23.737], [2.071, 6.711, 14.504], [7.716, 3.99, 18.542], [2.437, 2.342, 23.362], [7.622, 7.688, 19.888], [7.686, 8.739, 23.787], [0.684, 8.74, 23.787], [0.725, 7.715, 19.724], [4.191, 7.785, 19.899], [2.486, 6.621, 19.692], [2.436, 7.593, 23.363], [4.188, 8.738, 23.786], [0.687, 3.491, 23.789], [7.391, 9.288, 16.371], [7.687, 1.048, 23.736], [5.387, 8.46, 14.003], [4.186, 1.046, 23.731], [2.437, 3.815, 21.973], [9.437, 1.094, 21.78], [5.938, 7.591, 23.359], [9.436, 7.592, 23.36], [2.305, 6.474, 16.383], [9.817, 8.298, 14.016], [9.337, 2.791, 18.196], [8.273, 1.567, 15.825], [6.804, 0.65, 11.178], [7.593, 2.486, 20.029], [9.287, 0.063, 18.238], [2.475, 2.91, 18.349], [4.146, 3.115, 16.397], [9.207, 7.811, 15.899], [5.995, 1.389, 19.685], [1.613, 0.424, 12.864], [6.166, 2.587, 18.011], [2.534, 3.09, 15.481], [9.358, 5.269, 18.099], [1.441, 4.664, 16.281], [6.335, 0.922, 16.183], [10.358, 0.926, 13.998], [4.45, 9.541, 16.156], [0.647, 2.462, 19.84], [5.959, 0.244, 8.578], [2.789, 5.419, 18.112], [10.035, 1.028, 15.761], [4.095, 8.265, 11.958]]}, "notes_on_the_results": {"known_limit": "Where our DFT code holds a lanthanide's 4f shell in the core, it uses pslibrary's PAW files with an added f projector. That projector was set by agreement with VASP, so a repeat in VASP isn't wholly independent. "}, "run_times": ["melt and quench of 2 cells with the learned potential PET-MAD, 64 runs (168 atoms): 2,195 to 6,364 s each on 4 vCPUs (AMD EPYC, Intel Xeon).", "r²SCAN relaxation in our DFT code, 128 runs (168 atoms): 156 to 834 s each on 16 vCPUs (AMD EPYC, Intel Xeon).", "HSE06 single point in our DFT code, 4 runs (168 atoms): 662 to 961 s each on 16 vCPUs (AMD EPYC)."]}